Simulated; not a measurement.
{"material": "amorphous Sn₆₆Ga₃₄ oxide", "nominal_atomic_percent": {"Ga": 12.01, "O": 64.66, "Sn": 23.32}, "how_its_cells_were_made": "The learned potential PET-MAD-S 1.6 cooled 6 melts of about 100 atoms (starting temperature 3300 to 3900 K) at 73 to 86 K/ps, with its pressure corrected to DFT's, to 45% of their starting temperature, and then to 300 K in a few ps. VASP, in r²SCAN+rVV10 without spin, then relaxed each glass's atoms and volume at 0 K. Springs kept the hot anions from pairing. So fast a quench leaves more disorder than a real glass has, and the composition may really crystallise or unmix.", "cell": "Number 1 of 6. One cell's values scatter about the glass's.", "atoms_in_the_cell": {"Ga": 12, "O": 64, "Sn": 23}, "structure": {"method": "A learned potential's quench, last relaxed in r²SCAN+rVV10 by our DFT code.", "cubic_cell_side_angstrom": 10.698, "positions_angstrom": {"Ga": [[9.65, 3.07, 8.91], [10.16, 5.83, 9.57], [9.97, 9.77, 7.55], [9.15, 7.77, 3.0], [6.08, 9.14, 2.63], [0.26, 10.57, 3.24], [1.63, 2.86, 3.48], [2.91, 5.59, 9.37], [2.1, 0.37, 7.12], [4.91, 6.89, 0.36], [5.58, 10.63, 10.44], [1.62, 4.08, 6.77]], "O": [[4.34, 1.27, 3.49], [2.06, 8.08, 5.6], [4.33, 2.82, 6.33], [10.65, 2.76, 2.42], [1.36, 2.82, 5.38], [10.31, 8.04, 7.19], [8.83, 8.8, 1.33], [8.88, 4.87, 8.6], [7.83, 0.9, 1.91], [6.06, 0.61, 7.17], [0.29, 0.41, 6.64], [1.11, 5.75, 6.22], [6.97, 7.55, 8.88], [7.47, 8.5, 3.66], [10.51, 0.22, 1.41], [0.27, 3.2, 7.62], [6.22, 8.1, 1.02], [1.09, 5.89, 8.81], [7.2, 5.57, 10.67], [2.84, 0.17, 0.36], [9.49, 0.95, 4.45], [7.17, 10.36, 9.43], [8.47, 6.26, 2.03], [4.22, 5.96, 5.66], [3.7, 8.24, 0.72], [9.3, 3.75, 5.1], [5.37, 10.62, 1.57], [10.46, 4.79, 0.31], [5.44, 8.61, 6.17], [5.05, 5.76, 1.83], [0.98, 4.75, 3.43], [3.53, 3.94, 3.6], [4.77, 9.52, 9.2], [3.08, 7.38, 8.61], [3.41, 0.02, 5.94], [6.83, 5.61, 6.65], [0.24, 7.0, 2.47], [6.19, 2.66, 4.59], [6.68, 5.2, 3.99], [8.3, 2.44, 10.12], [5.34, 1.61, 9.71], [2.66, 1.57, 8.51], [1.77, 9.58, 8.19], [2.8, 6.84, 3.45], [9.54, 6.56, 4.54], [8.21, 9.68, 6.73], [9.97, 9.18, 3.98], [4.42, 9.03, 3.45], [4.87, 5.78, 9.59], [1.25, 8.38, 0.0], [2.67, 5.75, 0.66], [9.88, 10.45, 9.23], [8.72, 2.02, 7.53], [6.49, 0.12, 4.25], [8.38, 3.63, 2.07], [0.12, 2.22, 10.25], [3.07, 4.44, 7.85], [5.64, 3.25, 1.66], [9.59, 7.54, 9.89], [6.2, 3.52, 8.33], [1.74, 9.3, 2.57], [1.72, 0.92, 3.54], [3.39, 3.53, 10.22], [2.48, 2.61, 1.68]], "Sn": [[4.98, 4.31, 4.95], [10.11, 4.76, 2.2], [4.26, 2.89, 8.42], [5.01, 1.06, 5.49], [10.26, 9.4, 0.08], [1.02, 6.52, 4.41], [9.35, 1.93, 1.13], [8.28, 10.06, 4.77], [6.8, 5.44, 8.65], [6.24, 1.66, 2.77], [8.22, 5.31, 5.34], [6.36, 9.25, 7.79], [2.04, 1.97, 10.49], [7.87, 7.48, 0.13], [4.0, 7.82, 5.03], [2.91, 9.12, 9.73], [3.22, 10.63, 2.52], [7.13, 1.62, 8.65], [6.89, 4.91, 1.94], [1.43, 7.45, 7.46], [2.07, 7.48, 1.69], [10.13, 2.17, 5.98], [3.74, 4.18, 1.59]]}}, "density": {"method": "The volume that VASP's r²SCAN+rVV10 gave after the learned potential's quench.", "known_error": "It was 4% from the measured density (root mean square) in 45 oxide glasses and dense films.", "g_per_cm3": 6.23}, "thermal_conductivity": {"method": "Calculated by the harmonic theory of Allen and Feldman, in r²SCAN+rVV10 without spin, by our plane-wave PAW DFT code. That relaxed the cell's atoms again at its volume, to 0.003 eV/Å, and found its force constants by perturbation theory, at 500 eV and Γ. They were interpolated to 4×4×4 wavevectors, with the long-ranged forces of the Born charges. A mode's diffusivity sums its couplings to the others by the heat flux, and we gave that sum's delta function a Gaussian's standard deviation of 1.1 meV, which is four spacings of the lower half of the modes. The modes have Bose–Einstein statistics, and the structure is frozen at every temperature. Anharmonicity, the long free paths of sound waves, any electrons' heat and a film's interfaces are left out.", "known_error": "It usually reads low, and it failed its check on films. For about 55 bulk oxide glasses at room temperature, it gave a median 0.8 of the measured value, and 0.65 to 1.1 for eight in ten. About a quarter of those were measured as diffusivities, which we multiplied by our own heat capacities. For 19 oxide and nitride films the median was 0.8 too, but that range was 0.5 to 1.6, and it predicted the changes between one laboratory's films no better than assuming none. In–Zn and In–Ga–Zn oxides read 0.45 to 0.75, and no oxide of Hf or Zr could be checked. Other temperatures are nearly unchecked, and the cold values can be much lower still, as Si₃N₄'s was at 100 K.", "at_300_k_w_per_m_k": 0.81, "along_x_y_and_z_at_300_k_w_per_m_k": [0.826, 0.796, 0.807], "by_temperature_w_per_m_k": {"100 K": 0.432, "150 K": 0.578, "200 K": 0.682, "250 K": 0.756, "300 K": 0.81, "400 K": 0.877, "500 K": 0.914, "600 K": 0.936}}, "dielectric_response": {"method": "Perturbation theory in r²SCAN+rVV10 by our DFT code, on a shifted 2×2×2 mesh, with the ions' part from the harmonic modes at Γ. One soft mode can dominate that part in a cell.", "known_error": "These weren't themselves checked against measurements. In 356 oxide cells both constants were a median 2% above those of a method in VASP, whose static constant erred by about 25% against measured oxides. That one was 1.6 to 1.8 times too high for five of nine films with much La or Zr, and only 0.4 to 0.6 of the four highest measured constants, those of Nb₂O₅, SrTa₂O₆, LaLuO₃ and a bismuth borate.", "electronic_dielectric_constant": 4.16, "static_dielectric_constant": 14.1, "mean_born_charges_e": {"Ga": 3.12, "O": -2.05, "Sn": 4.07}}, "run_times": ["r²SCAN+rVV10 relaxation, perturbation theory with a field and Allen–Feldman sums in our DFT code (99 atoms): 610 s on 16 vCPUs (AMD EPYC)."]}